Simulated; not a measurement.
{"formula": "NbO2", "space_group": "P2_1/c", "property": "electronic permittivity and Born charges", "method": {"name": "HSE06 perturbation theory, with the ions held, on the structure from r²SCAN", "program": "dft", "known_error": "In our tests of HSE06 on 19 crystals without moments, the electronic permittivity was typically 2% from the measured one, and at worst 35% too low."}, "notes": ["Those differ slightly, which adds to the error of any difference between the runs, and can by itself fail a check.", "The structure's stability wasn't tested in HSE06."], "caution": "Some of these results are doubtful; see the notes after them.", "structure": {"cell": {"a": 5.692, "b": 4.845, "c": 5.7, "beta": 116.53}, "sites": [["Nb", "4e", 0.2309, 0.0227, 0.2156], ["O", "4e", 0.1242, 0.7281, 0.404], ["O", "4e", 0.4045, 0.1997, 0.6083]], "relaxed_in": "r²SCAN", "starting_structure": "a calculated one from the Open Quantum Materials Database"}, "values": {"electronic_permittivity": null, "refractive_index": null, "principal_refractive_indices": null, "birefringence": null, "reflectance_below_the_gap": null, "electronic_polarisability_Å3_per_formula_unit": null, "electronic_permittivity_tensor": null, "born_charges_e": null}, "ground_state": {"method": "r²SCAN", "program": "dft", "energy_above_hull_meV_per_atom": 0, "magnetic_order": "none"}, "notes_on_the_results": {"notes": ["The numbers that follow are only as calculated, and are too unsure to count as results. The response to a field didn't converge with the k-points of our usual mesh, and no finer one was run.", "Electronic permittivity ε∞, with the ions held: 7.40 along b, and from 7.09 to 8.56 in the plane of a and c, with a mean of 7.68. Well below the gap and above the vibrations, the mean gives a refractive index of 2.772, and the birefringence is 0.264.", "Born charges in e, as means over directions: Nb +5.14 (principal values +3.10, +4.59 and +7.74), O1 −2.12 (principal values −4.55, −1.34 and −0.47), O2 −3.03 (principal values −4.77, −3.10 and −1.20).", "Where the gap without exact exchange is narrow or closed, as it is here, HSE06's electronic permittivity can be far off.", "The remaining notes are on the crystal's structure and ground state.", "In r²SCAN, a gap as narrow as this crystal's is often half the real one, or less."]}, "run_times": {"this_property": ["HSE06 single point (12 atoms, 64 k-points): 17 s on 16 vCPUs (AMD EPYC).", "HSE06 DFPT permittivity and Born charges with their ground state (12 atoms, 64 k-points): 10 min on 16 vCPUs (AMD EPYC).", "r²SCAN DFPT permittivity and Born charges with their ground state (12 atoms, 64 k-points): 52 s on 16 vCPUs (AMD EPYC).", "r²SCAN DFPT permittivity and Born charges with their ground state (12 atoms, 160 k-points, further k-points of its own for the field's response): 21 s on 16 vCPUs (AMD EPYC).", "Together these used 3.1 vCPU-hours."]}}